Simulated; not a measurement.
{"formula": "CoGa2O4", "space_group": "Imma", "property": "relaxed structure and ground state", "method": {"name": "r²SCAN+U (U = 2.3 eV on Co)", "program": "dft", "in_general": "The crystal is relaxed with density functional theory in a plane-wave PAW code, using r²SCAN+U, with spin. That is r²SCAN, a meta-GGA functional, with Dudarev's U of 1.4 eV on Ti, 1 eV on V, 1 eV on Cr, 1.7 eV on Mn, 2.5 eV on Fe, 2.3 eV on Co, 2.4 eV on Ni, 2.7 eV on Mo and 3 eV on W. DFT starts from a learned potential's guess (PET-MAD or PET-OMat) where that lies near the starting structure, and from the starting structure too where the guess goes far. A few collinear magnetic orders are tried wherever a moment survives, and the relaxation keeps the starting symmetry unless such an order, or an order of the orbitals, lowers it. All this is at 0 K, for perfectly ordered crystals, without zero-point energy, spin–orbit coupling or long-range dispersion forces. Each U acts on the metal's d orbitals, made orthogonal to its neighbours' orbitals. Shinagawa et al. fitted the values to oxides' enthalpies and cathodes' voltages (2026, arXiv:2611.35542), and we refitted V's and Fe's to measured enthalpies, since theirs act on other orbitals and are too strong on these. With a U the d electrons can settle in several states. So where a magnetic ion's electrons have a choice of orbitals, or a magnet has little or no gap, the DFT code searches for the lowest state within the cell. Where its orbitals have less symmetry than the crystal, the atoms are free to follow. Bonding puts some charge into orbitals that are formally empty, most often under 0.4 of an electron for each orbital and spin, but up to about 0.75 in those that point at the anions around trivalent or tetravalent Mn or Ni. So a d shell's printed occupations add up to more than its ion's count, by about 0.3 for a divalent ion in an oxide, 1 for a trivalent one, 2 for a tetravalent one, and 2 to 4.5 where it is formally empty.", "caveats": ["The reference energies of O₂, F₂, Cl₂ and each metal with a U, and most values of U, were fitted to measured formation enthalpies, which may have included this crystal's.", "The real crystal is a cubic spinel with somewhat over half its Co on octahedral sites, mixed with Ga, and the rest on tetrahedral ones. This is an ordered model with all of it on octahedral sites, in Imma, whose a and b axes lie at 45° to the cube's."]}, "caution": "Some of these results are doubtful; see the notes after them.", "structure": {"cell": {"a": 5.794, "b": 5.935, "c": 8.356}, "sites": [["Co", "4c", 0.25, 0.25, 0.25], ["Ga", "4a", 0, 0, 0], ["Ga", "4e", 0, 0.25, 0.6345], ["O", "8h", 0, 0.0043, 0.235], ["O", "8i", 0.2349, 0.25, 0.9978]], "relaxed_in": "r²SCAN+U (U = 2.3 eV on Co)", "starting_structure": "a calculated one from the Alexandria database", "before_relaxation": {"space_group": "Imma", "cell": {"a": 5.86, "b": 6.003, "c": 8.452}, "sites": [["Co", "4c", 0.25, 0.25, 0.25], ["Ga", "4a", 0, 0, 0], ["Ga", "4e", 0, 0.25, 0.6348], ["O", "8h", 0, 0.0065, 0.2361], ["O", "8i", 0.2352, 0.25, 0.9984]]}}, "values": {"volume_Å3_per_atom": 10.26, "density_g_per_cm3": 6.06, "formation_energy_eV_per_atom": -1.934, "band_gap_eV": 1.7, "least_direct_gap_eV": 1.7, "magnetic_order": "antiferromagnetic", "net_spin_moment_μB_per_formula_unit": 0.0, "largest_atomic_spin_moment_μB": 2.59}, "notes_on_the_results": {"notes": ["Relaxed CoGa₂O₄: space group Imma, 14 atoms in the primitive cell, 10.26 Å³ per atom, 6.06 g/cm³", "Neighbours: Co has 6 O (4 at 2.06 and 2 at 2.11 Å) [CoO₆ octahedron, angles 85 to 95°]. Ga1 has 6 O (2 at 1.96 and 4 at 2.01 Å) [GaO₆ octahedron, angles 85 to 95°]. Ga2 has 4 O (2 at 1.86 and 2 at 1.89 Å) [GaO₄ tetrahedron]. O1 has 2 Ga at 1.86 and 1.96 Å and 2 Co at 2.06 Å. O2 has 3 Ga (1 at 1.89 and 2 at 2.01 Å) and 1 Co at 2.11 Å. The shortest Co–Co distance is 2.90 Å, Co–Ga 2.94 Å and Ga–Ga 2.97 Å.", "Formation energy: −1.934 eV per atom, from Co's fitted energy, α-Ga (space group Cmce) and O₂'s fitted energy.", "Magnetism: antiferromagnetic, with no net moment. Spins are opposed in all of the Co–Co pairs at 2.90 Å. The spins form alternating (100) layers, 2.9 Å apart. The moments within atomic spheres, whose radii are about 0.4 of each atom's shortest bond and so grow with it, are Co ±2.59 μB.", "This is the lowest state found from nine collinear starts. On the structure relaxed from parallel spins, rougher runs with fewer k-points give the states these energies in meV per Co, by the share of Co–Co pairs that are opposed: this order (all at 2.90 Å, none at 5.12 Å, all at 5.89 Å and none at 5.94 Å), −6.9; half at 2.90 Å, half at 5.12 Å, half at 5.89 Å and all at 5.94 Å, −6.7; all at 2.90 Å, half at 5.12 Å, half at 5.89 Å and all at 5.94 Å, −5.9; none at 2.90 Å, all at 5.12 Å, all at 5.89 Å and none at 5.94 Å, −5.0; parallel, 0. With the full k-points, and relaxed only where that promised a gain, this state lies 7.1 meV per Co below parallel spins. Relaxing this order promised next to no gain, so its structure is the one to which the parallel start relaxed. The list leaves out further states, from −4.8 up.", "Occupations of the d shells' natural orbitals, out of 1 for each spin, with U = 2.3 eV on Co: Co, majority 1.00 × 3, 0.99 × 2 and minority 0.99 × 2, 0.14, 0.12, 0.04.", "These electrons may settle in several states, and this is the lowest that a search found in this cell.", "Band gap (r²SCAN+U): 1.70 eV, direct. That is in the zone of the magnetic cell, which is twice as large as the crystal's primitive cell and folds its bands."]}, "run_times": {"this_calculation": ["The learned potential PET-OMat, first guess at the structure, which DFT may not use (14 atoms): 7 s on 4 vCPUs (AMD EPYC).", "r²SCAN+U single point, 15 runs: from 4 s (14 atoms, 48 k-points, light settings) to 28 s (28 atoms, 24 k-points, spin-polarised, light settings) on 4 vCPUs, summing to 3.9 min.", "r²SCAN+U single point, 3 runs (spin-polarised): from 10 s (28 atoms, 32 k-points, light settings) to 39 s (14 atoms, 300 k-points) on 16 vCPUs, summing to 86 s.", "r²SCAN+U search for the lowest filling of the orbitals, 3 runs (spin-polarised, light settings): from 9 s (28 atoms, 8 k-points) to 2.2 min (14 atoms, 16 k-points) on 4 vCPUs (AMD EPYC), summing to 2.9 min.", "r²SCAN+U relaxation, 2 runs (14 atoms, 4×4×4 k-mesh, spin-polarised): 50 s (7 steps) and 2.5 min (9 steps) on 16 vCPUs.", "r²SCAN+U single point with band energies, 2 runs (28 atoms, 150 k-points, spin-polarised): 39 s (bands at 4 k-points) and 54 s (bands at 72 k-points) on 16 vCPUs (AMD EPYC).", "Together these used 2.2 vCPU-hours."]}}